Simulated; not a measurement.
{"fragment": "SiH", "formula": "SiH", "face": "CsCl-type RuSi(110)", "about": "Part of a network of reactions for the thermal atomic layer deposition of RuSi on itself. The slab was cut from the crystal at rev-vdW-DF2's lattice (a = 2.931 Å), and is 6.3 Å thick, with its lowest 50% of atoms held and Ru and Si outermost. In rev-vdW-DF2 it had the lowest surface energy of 8 endings of 5 low-index faces that aren't polar, each in its smallest cell, at chemical potentials midway between those of the film's equilibria with its two neighbouring solids. In rev-vdW-DF2's tests of this slab with Cl, CO and an adatom, a finer k-mesh than the energies' moved an energy of adsorption by up to 0.03 eV (1.5%), a wider cell (where the site was the same) by 0.02 eV (1.1%), and more held layers by 0.04 eV (2.2%), where the percentages are of those energies' mean size. The film is taken to be this form of the crystal, though it may grow in another, or be amorphous.", "method": "Plane-wave PAW DFT. rev-vdW-DF2 made the structures and vibrations, from starts that learned potentials proposed, and r²SCAN+rVV10, optB88-vdW and RPBE are single points on those structures. optB88-vdW is close kin to rev-vdW-DF2, so their agreement shows little, and RPBE has no dispersion, so it binds large fragments too weakly. A star marks what is adsorbed. Each fragment is alone in its cell on a clean face, where a film that grows is crowded and rough. Energies are electronic, with no zero-point energy unless they say so. The slab is Ru32Si32, with its lowest 32 atoms held, in a cell of 0.97 nm² by 22.5 Å, with a dipole correction. Its k-mesh is 2×2 shifted for structures and 3×3 for energies, which are extrapolated from a Gaussian smearing of 0.2 eV. Each energy had a search for lower electronic states. rev-vdW-DF2's also tested for a magnet, and the other methods have spin only where it found one. Free molecules and solids were relaxed in rev-vdW-DF2 too, in cells and meshes of their own, and each method has one cutoff for them and the slab. Atoms count as bonded within 1.22 times the sum of their covalent radii plus 0.1 Å, and hollows of different stacking aren't told apart. Wavenumbers are with the slab held still, so by the reduced mass the stretch of a bond to one of its atoms is too low, by up to about half where that atom is much the lighter.", "search": "The learned potential PET-MAD relaxed 32 starts, which were made by docking it at random sites. It then tried 16 changes to the lowest. Another learned potential relaxed 48 more starts. DFT relaxed 4 of the proposed structures.", "known_errors": ["Against 9 binding energies of H, O and small molecules on Ru, Rh and Ir, derived from measurements, the mean absolute error was 0.33 eV (29% of the mean size) in rev-vdW-DF2, 0.49 (43%) in r²SCAN+rVV10, 0.33 (29%) in optB88-vdW and 0.29 (25%) in RPBE. In rev-vdW-DF2, all of them were too strong. RPBE's error is mostly that of NH₃ and two alkanes, which it binds too weakly or not at all. In rev-vdW-DF2, 7 differences between them of over 0.2 eV (0.61 on average) were 25% off, and 100% had the right sign. So rev-vdW-DF2 missed our pass mark (0.2 eV and 25%, with differences under 50% off and 85% right in sign). Trends between faces are barely tested. No measured case had a halogen, a precursor or a large ligand, or was on Mo or a compound.", "A random 75 early fragments were searched again, about three times as hard and from another seed. In rev-vdW-DF2 that found a state over 0.1 eV lower (3% of a mean formation energy) in 6 of them, by at most 0.8 eV. The larger ones among them had had about 50 to 65 starts on PET-MAD, where later ones have 112."], "formation_energy_eV": {"reaction": "SiH4(g) → SiH* + 1.5 H2(g)", "rev-vdW-DF2": -0.48, "r²SCAN+rVV10": -0.48, "optB88-vdW": -0.33, "RPBE": -0.09, "range": "0.39 eV, 113% of their mean size (0.15 eV without RPBE)", "signs": "agree"}, "in_rev-vdW-DF2": {"bonded": "Si to 2 Ru and 1 Si", "bonds_to_the_slab_Å": {"Si1–Ru(s)": [2.33, 2.33], "Si1–Si(s)": [2.53]}, "own_bonds_Å": {"Si1–H2": 1.5}, "bader_charge_e": 0.42, "bader_charges_e": {"Si1": 1.03, "H2": -0.61}, "work_function_eV": {"clean": 5.14, "with_it": 4.89}, "d_band_centre_of_the_bonded_atoms_when_clean_eV": -1.33, "largest_move_of_a_slab_atom_Å": 0.15, "wavenumbers_cm-1": "112 237 356 400 482 2070", "poses_and_their_eV_above_it_on_the_structures_mesh": [["Si to 2 Ru and 1 Si", 0.0], ["Si to 2 Ru and 1 Si; H to 1 Ru", 0.26], ["Si to 2 Ru and 2 Si", 0.27]], "structure_Å": "Si1 0.00 0.00 1.69; H2 0.30 -0.22 3.15; Si(s) 1.50 -1.06 -0.05; Ru(s) 0.50 1.44 -0.07; Ru(s) -1.19 -0.95 -0.07"}, "run_times": ["a search for a fragment's poses with the learned potential PET-MAD (66 atoms): 77 s on 16 vCPUs (AMD EPYC).", "relaxations with a learned potential, and not DFT (66 atoms): 4 s on one shared H100.", "rev-vdW-DF2 relaxation of a slab, 5 runs (64 to 66 atoms): 22 to 87 s each on 16 vCPUs (AMD EPYC, Intel Xeon).", "rev-vdW-DF2 single point on a slab, with a search for lower electronic states, 3 runs (64 to 66 atoms): 13 to 235 s each on 16 vCPUs (AMD EPYC).", "r²SCAN+rVV10 single point on a slab, with a search for lower electronic states, 2 runs (64 to 66 atoms): 57 to 92 s each on 16 vCPUs (AMD EPYC).", "optB88-vdW single point on a slab, with a search for lower electronic states, 2 runs (64 to 66 atoms): 25 to 27 s each on 16 vCPUs (AMD EPYC).", "RPBE single point on a slab, with a search for lower electronic states, 2 runs (64 to 66 atoms): 15 to 37 s each on 16 vCPUs (AMD EPYC).", "rev-vdW-DF2 force constants of an adsorbate by finite differences in the DFT code (66 atoms): 118 s on 16 vCPUs (AMD EPYC)."]}